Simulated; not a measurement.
{"formula": "Bi4MnS7", "space_group": "C2/m", "property": "lattice thermal conductivity", "of": {"temperature_K": 300}, "method": {"name": "the phonons' Boltzmann equation with three-phonon, four-phonon and isotope scattering but none by spins, and wave-like tunnelling between branches, on forces from r²SCAN+rVV10", "program": "The DFT code, phono3py 4.13 and FourPhonon 1.3, with our own scripts for the force constants", "known_error": "In our tests near 300 K, some in PBEsol, crystals that were too anharmonic for this method or had imaginary modes came out at 0.3 to 4 times the measured value."}, "notes": ["An element's sites are numbered in the order in which the structure lists them.", "Wavevectors q are in the reciprocal axes of the conventional cell.", "The vibrations are calculated without spin–orbit coupling, which can shift them with such heavy atoms.", "The remaining notes are on the crystal's structure and ground state.", "The ground state's two gaps alone don't show whether spin–orbit coupling has inverted the bands.", "Without spin–orbit coupling, the gap in r²SCAN+rVV10 of a compound of Pb, Bi or Po can be far wider than the real one, as it is in PbTe and Bi₂Te₃.", "With spin–orbit coupling a gap in r²SCAN+rVV10 is usually too narrow, unless the bands are inverted, so it needn't be nearer the real one than the gap without.", "r²SCAN+rVV10 can choose the wrong magnetic order, or give one to a crystal that really has none."], "caution": "Some of these results are doubtful; see the notes after them.", "structure": {"cell": {"a": 12.802, "b": 3.957, "c": 11.845, "beta": 104.8}, "sites": [["Bi", "4i", 0.1198, 0, 0.4233], ["Bi", "4i", 0.3171, 0, 0.1624], ["Mn", "2a", 0, 0, 0], ["S", "2d", 0, 0.5, 0.5], ["S", "4i", 0.0314, 0, 0.8041], ["S", "4i", 0.2566, 0, 0.6438], ["S", "4i", 0.3517, 0, 0.9525]], "relaxed_in": "r²SCAN+rVV10", "starting_structure": "a calculated one from the Alexandria database"}, "values": {"conductivity_W_per_m_K": null}, "ground_state": {"method": "r²SCAN+rVV10", "program": "dft", "energy_above_hull_meV_per_atom": 5, "magnetic_order": "antiferromagnetic"}, "notes_on_the_results": {"notes": ["The conductivity isn't settled, since at 300 K the calculated widths of its phonons are on average 10.4% of their frequencies, and we trust this perturbation theory only up to 8%. The fitted force constants give no imaginary phonon.", "The solution itself came to 0.88 W/(m K), as a mean over directions. That and the figures below may be far off, and count as no values. In our tests, crystals that were too anharmonic mostly came out at 0.4 to 0.9 times their measured conductivities, but CuI at 4 times. The force constants were fitted to the forces in 58 randomly displaced supercells, with Born charges found by perturbation theory with PBEsol+U, on the crystal as relaxed in that, with a U of 3.9 eV on Mn.", "By direction, the solution came to 0.80 W/(m K) along a, 1.22 along b and 0.62 along c.", "The forces are those of the antiferromagnetic state that was calculated, at 0 K. Its spins then have less symmetry than the crystal, so the fit averages the force constants over their domains, and misses the harmonic forces by 0.4%. Heat that the spins carry is left out, and so is their scattering of phonons. That scattering would lower the lattice's part, above all where the spins are disordered. In our test at 300 K, MnF₂, MnO and MnTe, and NiO and Fe₂O₃ with a U, came out at 0.7 to 1.4 times their measured conductivities, but Cr₂O₃ at 3.4 times.", "The heat capacity is 1.62 MJ/(m³ K). In displacements as large as classical thermal motion's, the cubic forces are 20% of the harmonic ones. The strongest bonds set that figure, which says little of a loosely held atom. Over all the modes, most of which carry little heat, the phonons' widths are on average 10.4% of their frequencies. Four-phonon collisions make 20% of the scattering of those that carry the heat.", "Half of the heat is carried by phonons below 33 cm⁻¹, and nine tenths below 171, in a spectrum that reaches 309. Half is carried by free paths of over 5.5 nm, in modes that hold 1.2% of the heat capacity. Half is carried by phonons that are faster than 1.6 km/s, and half by those that live longer than 4.0 ps. These medians follow whichever modes still carry the heat, so more scattering can raise them.", "By frequency, in steps of 25 cm⁻¹ from zero, the shares of the heat are 43, 28, 7, 4, 2, 4, 3, 3 and 2%, with 4% above 225. By branch, counted from the lowest at each wavevector, the first 6 carry 20, 16, 19, 5, 5 and 6%, and the other 30 together 29%.", "These are the 8 modes with the largest shares of the heat on this mesh of 750 wavevectors, each with its number of equivalent wavevectors, its frequency, speed and lifetime, and their joint share: branch 3 at q = (1/5, 0, 0), ×2, 17 cm⁻¹, 3.1 km/s, 30 ps, 3.5%; branch 3 at q = (1/5, 0, −1/5), ×2, 23 cm⁻¹, 3.1 km/s, 27 ps, 3.4%; branch 3 at q = (0, 0, 1/5), ×2, 19 cm⁻¹, 3.0 km/s, 27 ps, 3.2%; branch 1 at q = (1/5, 0, 0), ×2, 12 cm⁻¹, 2.0 km/s, 56 ps, 2.8%; branch 2 at q = (0, 0, 1/5), ×2, 12 cm⁻¹, 1.9 km/s, 57 ps, 2.7%; branch 2 at q = (1/5, 1/15, 0), ×4, 15 cm⁻¹, 1.9 km/s, 32 ps, 2.5%; branch 1 at q = (1/5, 1/15, 0), ×4, 14 cm⁻¹, 1.8 km/s, 30 ps, 2.1%; branch 2 at q = (1/5, 1/15, −1/5), ×4, 18 cm⁻¹, 1.9 km/s, 22 ps, 1.7%. The modes nearest Γ also stand for the longer waves that the mesh misses, so their shares, and those of the lowest frequencies, depend on the mesh. The four-phonon rates are sampled at random, so the lifetime and share of a mode that is scattered mostly that way can be far off.", "It would be 19% higher without four-phonon scattering, the same with one isotope of each element, and 1% lower by relaxation times, which treat every collision as resisting the flow. Tunnelling between modes gives 39% of it, or 0.34 W/(m K), which is left out of the shares of the heat above. Our own correction for the longest sound waves, which phono3py's mesh samples poorly, gives 8% of the conductivity. In grains of 100 nm, whose walls scatter every phonon, it is 0.78 W/(m K), or 89% as much. That includes 0.34 W/(m K) of tunnelling, which was calculated again with the walls' scattering added to the modes' widths. Of the heat in those grains, tunnelling aside, half is carried below 38 cm⁻¹ and nine tenths below 191, and the lowest three branches carry 46%. With tunnelling, the conductivity within such a grain is 0.68 W/(m K) along a, 1.14 along b and 0.52 along c. Tunnelling isn't calculated again for the mean values without four-phonon scattering and with one isotope of each element, but is held at 0.34 W/(m K).", "By the fitted force constants, the lowest optical mode at Γ is 24 cm⁻¹, moving the atoms mostly along b, with 84% of its kinetic energy on Bi (45% on Bi1 and 39% on Bi2) and 12% on S; and the lowest mode of the waves that double the cell, at the zone-boundary point q = (1, 0, 0), is 10 cm⁻¹, with 56% of its kinetic energy on S (45% on S1) and 36% on Bi (21% on Bi2 and 15% on Bi1). Under 40 cm⁻¹ the fit can be off by tens of cm⁻¹, and can hide a weak instability. A mode can be low because its atoms are heavy, so these shares needn't show which atom is held most loosely.", "At 300 K its phonons are strongly damped. Heat then also shifts their frequencies, which is left out, and can change the value by a third or more.", "Its harmonic spectrum, by frozen waves, leaves it unsettled whether any mode is imaginary.", "The remaining notes are on the crystal's structure and ground state.", "The crystal's relaxation began in space group Cm with 12 atoms in the primitive cell, and ended within 0.03 Å of the higher symmetry of space group C2/m."]}, "run_times": {"this_property": ["Drawing of randomly displaced supercells: 2 s on 4 vCPUs (Intel Xeon).", "r²SCAN+rVV10 single point, 62 runs (spin-polarised): from 13 s (72 atoms, 4 k-points) to 2.7 min (120 atoms, 2×2×2 k-mesh) on 16 vCPUs, summing to 58 min.", "PBEsol+U single point, 2 runs (24 atoms, spin-polarised): 5 s (18 k-points) and 38 s (96 k-points) on 16 vCPUs.", "PBEsol+U relaxation, 2 runs (24 atoms, spin-polarised): 24 s (32 k-points, 8 steps) and 41 s (90 k-points, 2 steps) on 16 vCPUs.", "PBEsol+U single point with band energies, 3 runs (24 atoms, 90 k-points, spin-polarised): from 49 s (bands at 15 k-points) to 2.9 min (bands at 130 k-points) on 16 vCPUs (Intel Xeon), summing to 4.8 min.", "PBEsol+U DFPT permittivity and Born charges with their ground state (24 atoms, 48 k-points, 90-point k-mesh for the density and further k-points of its own for the field's response, spin-polarised): 3.2 min on 32 vCPUs (AMD EPYC).", "phono3py and FourPhonon, phonon Boltzmann transport with three-phonon scattering and randomly sampled four-phonon processes, after a fit of force constants to given forces (12 atoms, 750 three-phonon q-points): 5.8 min on 16 vCPUs (AMD EPYC).", "Together these used 20 vCPU-hours."]}}